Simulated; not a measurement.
{"formula": "TiRh", "space_group": "P4/mmm", "property": "electric field gradients and quadrupole couplings", "method": {"name": "r²SCAN", "program": "dft", "known_error": "In our tests on 74 crystals, none a known magnet or with a U, 83 quadrupole couplings lay typically 10% from the measured ones, but small ones can be far off, and in four salts with nearly degenerate d orbitals Fe's Mössbauer splittings were mostly 1.6 to 3 times too large."}, "notes": ["The gradients are for atoms at rest. Vzz is the tensor's principal value of largest size. A coupling is the size of eQVzz/h, for the isotope's tabulated quadrupole moment Q (Stone, IAEA, INDC(NDS)-0833, 2021).", "The gradients are those of the magnetic state, whose order, uneven filling of the orbitals or slight distortion can give a site a gradient or an asymmetry that the structure's symmetry forbids. Where it makes a site's atoms differ, the largest is given. An NQR line leaves out the hyperfine field of that order, which would split it.", "The remaining notes are on the crystal's structure and ground state.", "A real form can lie above another if it is made at high pressure or temperature. DFT can also misrank two forms, as r²SCAN puts rutile above anatase, and hcp Co above bcc."], "caution": "Some of these results are doubtful; see the notes after them.", "structure": {"cell": {"a": 2.945, "c": 3.395}, "sites": [["Ti", "1a", 0, 0, 0], ["Rh", "1d", 0.5, 0.5, 0.5]], "relaxed_in": "r²SCAN", "starting_structure": "a calculated one from the Materials Project"}, "values": {"sites": {"Ti": {"Vzz_1e21_V_per_m2": -0.34, "asymmetry": 0.0, "Vzz_axis": "along c", "isotope": "49Ti", "quadrupole_coupling_size_MHz": 2.06, "highest_NQR_line_MHz": 0.441}, "Rh": {"Vzz_1e21_V_per_m2": 3.63, "asymmetry": 0.0}}}, "ground_state": {"method": "r²SCAN", "program": "dft", "energy_above_hull_meV_per_atom": 24, "magnetic_order": "antiferromagnetic", "kind_of_order_is_decided_in_this_method": false}, "notes_on_the_results": {"notes": ["At Rh, a coarser mesh of k-points may change the gradient by up to a quarter, or by 0.04 × 10²¹ V/m² where it is small.", "The remaining notes are on the crystal's structure and ground state.", "The crystal lies 24 meV per atom above another structure of this formula, one built by analogy with a form of ZrRh, in space group Cmcm.", "The magnetic order is undecided, since the lowest states are too close to rank with confidence. DFT often gives a metal weak moments that the real one lacks, so this one's may not be real."]}, "run_times": {"this_property": ["r²SCAN single point with electric field gradients, 2 runs (4 atoms, spin-polarised): 9 s (6,400 k-points) and 44 s (17,248 k-points) on 16 vCPUs."]}}